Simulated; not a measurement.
{"molecule": "Pd(allyl)(NH2)", "what": "The cross section and rate for the ionisation of (allyl)(amido)palladium by electrons, with its polarisability, in the gas", "formula": "C3H7NPd", "ligands": {"allyl": "allyl", "NH2": "amido"}, "about": "Each species is calculated as one molecule in vacuum, in its lowest form found. Molecules are chosen to fill series, and some have never been made.", "series": ["The ions of Pd(NH2)X, in the gas", "The ions of Pd(allyl)X, in the gas"], "method": {"structure": "The lowest form found of the neutral, a singlet, from starts that the learned potential OrbMol-v2 proposed. It was relaxed in ωB97X-D3(BJ), in PySCF.", "cross_section": "The binary-encounter-Bethe (BEB) model of Kim and Rudd (Phys. Rev. A 50, 3954), a formula with no fitted constant, on the binding and kinetic energies of Hartree–Fock orbitals from PySCF 2.15.1. Those are in def2-TZVP. The level with the largest share (84%) of the orbital that ωB97X-D3(BJ)'s ion lacks is moved to ωB97M-V's vertical ionisation energy, as is any that lies above that, and the others keep Hartree–Fock's energies, which are often too deep. The rates depend strongly on those levels, so they're rougher than the peak. It's the total over all the ions that a collision gives, but leaves out excitation followed by autoionisation. Orbitals of like energies are listed together. Atoms beyond Ne have that basis uncontracted, and SBKJC core potentials, after Huo and Kim (Chem. Phys. Lett. 319, 576). Ionisation from those cores is left out.", "on_G₀W₀'s_levels": "The same sum, on ωB97X-D3(BJ)'s orbitals in that basis, with their binding energies from PySCF's G₀W₀ (density-fitted, by analytic continuation), and with no level moved. Each estimates a band of the photoelectron spectrum, without spin–orbit coupling, though beyond about 20 eV a real band often breaks up into satellites. Levels that DFT puts deeper than 40 eV only keep DFT's energies, and are marked so. A level's make-up is Löwdin's, in the free atoms' orbitals.", "dipole_and_polarisability": "ωB97M-V without its VV10 term, in PySCF, with all electrons in x2c-TZVPPall and diffuse functions. The polarisability is the electronic part alone, from the dipole in small static fields."}, "checks_against_measurements": ["On 1 measured peak cross section of a transition metal's compound, BEB on Hartree–Fock's levels is off by 0.30 Å² (2.0%), but that is too few to judge. BEB on G₀W₀'s levels is off by 9.7%.", "The rates, and the cross sections away from the peak, aren't checked.", "On 23 measured first photoelectron bands of transition metals' compounds (mostly closed shells), G₀W₀ is off by a mean of 0.25 eV (2.6%) and at most 0.7 eV, which passes the limit of 5% that was set beforehand. Their deeper levels aren't checked.", "On 16 measured polarisabilities (of hydrides, halides, three metallocenes and OsO4), ωB97M-V is off by a mean of 0.31 Å³ (3.6%), which passes the limit of 6% that was set beforehand, as do its trends. It had no case like this one, so this counts as unchecked."], "vertical_ionisation_energy_eV": {"ωB97M-V": 7.88, "PBE0-D3(BJ)": 7.83, "r²SCAN-D4": 7.85, "B2GP-PLYP-D3(BJ)": 8.04, "CCSD(T)": 7.99}, "Hartree–Fock_orbitals_[binding_eV,kinetic_eV,electrons]": [[8.6, 37.6, 2, "moved to the ionisation energy"], [9.6, 57.7, 2], [11.5, 53.0, 2], [12.0, 68.5, 4], [12.3, 78.4, 2], [12.8, 60.0, 2], [14.5, 45.5, 2], [15.1, 33.8, 2], [16.0, 38.4, 4], [16.9, 32.6, 2], [18.8, 30.3, 2], [21.5, 33.2, 2], [25.6, 38.6, 2], [28.5, 50.0, 2], [30.3, 40.2, 2], [69.2, 70.5, 6], [108.7, 44.8, 2], [306.5, 435.9, 6], [421.6, 602.0, 2]], "BEB_cross_section_Å²": {"8 eV": 0.0243, "10 eV": 0.492, "12 eV": 1.13, "15 eV": 2.68, "20 eV": 5.7, "30 eV": 10.2, "50 eV": 14.2, "70 eV": 15.2, "100 eV": 15.0, "200 eV": 12.3, "500 eV": 7.4, "1000 eV": 4.53}, "its_peak": {"eV": 79, "Å²": 15.2}, "BEB_rate_coefficient_for_Maxwellian_electrons_m³_per_s": {"kT = 2 eV": {"value": 6.5e-16, "with_the_methods'_highest_and_lowest_ionisation_energies": [6.1e-16, 6.7e-16]}, "kT = 3 eV": {"value": 4.1e-15, "with_the_methods'_highest_and_lowest_ionisation_energies": [3.9e-15, 4.2e-15]}, "kT = 5 eV": {"value": 2.2e-14, "with_the_methods'_highest_and_lowest_ionisation_energies": [2.2e-14, 2.3e-14]}, "kT = 10 eV": {"value": 1.1e-13, "with_the_methods'_highest_and_lowest_ionisation_energies": [1.1e-13, 1.1e-13]}}, "on_G₀W₀'s_levels": {"G₀W₀_levels_[binding_eV,kinetic_eV,electrons,make-up]": [[8.0, 42.3, 2, "70% N 2p"], [8.4, 59.8, 2, "52% Pd 4d, 20% N 2p"], [9.5, 80.5, 4, "91% Pd 4d"], [9.8, 73.4, 2, "81% Pd 4d"], [10.9, 52.7, 2, "44% Pd 4d, 35% C 2p"], [11.7, 41.4, 2, "63% C 2p"], [13.1, 43.3, 2, "31% C 2p, 29% N 2p"], [13.9, 35.4, 2, "61% C 2p, 29% H 1s"], [14.3, 37.6, 2, "46% C 2p"], [15.0, 36.9, 2, "61% N 2p, 31% H 1s"], [15.4, 32.6, 2, "68% C 2p, 24% H 1s"], [17.0, 29.9, 2, "59% C 2p, 26% H 1s"], [19.3, 33.8, 2, "35% C 2p, 32% H 1s"], [22.3, 39.7, 2, "48% C 2s, 23% C 2p"], [24.7, 51.0, 2, "62% N 2s, 30% H 1s"], [25.9, 40.9, 2, "64% C 2s"], [60.5, 70.9, 6, "99% Pd 4p", "DFT's"], [95.8, 45.5, 2, "98% Pd 4s", "DFT's"], [280.4, 435.5, 6, "99% C 1s", "DFT's"], [390.8, 601.5, 2, "100% N 1s", "DFT's"]], "BEB_cross_section_Å²": {"10 eV": 0.671, "12 eV": 1.88, "15 eV": 4.02, "20 eV": 7.82, "30 eV": 13.1, "50 eV": 17.3, "70 eV": 18.2, "100 eV": 17.8, "200 eV": 14.3, "500 eV": 8.55, "1000 eV": 5.22}, "its_peak": {"eV": 74, "Å²": 18.2}, "BEB_rate_coefficient_for_Maxwellian_electrons_m³_per_s": {"kT = 2 eV": 9.5e-16, "kT = 3 eV": 5.9e-15, "kT = 5 eV": 3.1e-14, "kT = 10 eV": 1.4e-13}, "agreement": "Its first level, at 8.03 eV, is 2% above ωB97M-V's vertical ionisation energy. Its peak is 20% above that on Hartree–Fock's levels, and its rate at kT = 3 eV is 44% above theirs."}, "in_ωB97M-V": {"dipole_moment_D": 2.25, "mean_polarisability_Å³": 12.8}, "atoms_in_ωB97X-D3(BJ)_Å": "Pd 0.000 0.000 0.000; C 0.387 1.925 0.640; C -0.055 1.980 -0.712; C 0.644 1.235 -1.660; H -0.251 2.324 1.419; H 1.451 1.934 0.862; H -1.058 2.332 -0.934; H 1.719 1.102 -1.580; H 0.216 1.079 -2.643; N -0.239 -1.558 1.112; H -1.147 -1.841 1.456; H 0.463 -1.930 1.737", "run_times": ["ωB97X-D3(BJ) relaxations of a neutral species, with its vibrations, and its single points in four functionals and with spin–orbit coupling, and its ions at that structure, its Hartree–Fock orbitals and its dipole in small fields, in PySCF (12 atoms): 924 s on 8 vCPUs (Intel Xeon).", "ωB97X-D3(BJ) single points of a neutral and its cation, with the neutral's Hartree–Fock orbitals and G0W0 levels, in PySCF (12 atoms): 50 s on 4 vCPUs (Intel Xeon)."]}